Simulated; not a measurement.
{"material": "AlN with B on 16.7% of the cation sites, with the dopants in quasi-random arrangement 3, stress-free", "wanted": "its permittivity, stiffness and piezoelectric constants", "series": ["AlN with 8 B on cation sites, in a cell of 48 formula units, stress-free: the dopants' arrangement changes", "AlN with 8 X on cation sites, in a cell of 48 formula units, with the dopants in quasi-random arrangement 3, stress-free: the element X changes", "AlN with n B on cation sites, in a cell of 48 formula units, with the dopants in quasi-random arrangement 3, stress-free: the number n changes"], "method": "Plane-wave PAW DFT in our DFT code, at 0 K, in a neutral periodic cell of 48 formula units, Al40B8N48, with a smooth cutoff centred at 570 eV (510 in HSE06). Structures were searched with the learned potential PET-MAD, and relaxed on the forces of r²SCAN+rVV10. The cations are in one fixed quasi-random arrangement. The cell's a and c are relaxed, and it keeps its hexagonal shape. Values in r²SCAN, PBEsol, LDA and HSE06 are each relaxed again in that functional, on its own lattice. Gaps are between the last filled and the first empty level on four k-points that include Γ, after a search for lower electronic states. Optical permittivities and Born charges are by perturbation theory, on k-points that our DFT code refines. The ions' harmonic response, the stiffness and the Berry phases are by finite differences on the k-point (¼, ¼, ¼), and in HSE06 on those four points.", "definitions": "Permittivities are relative and at fixed strain, stiffnesses are at fixed field, and piezoelectric constants are the proper ones. All are those of one domain, with no part from moving walls, hopping defects or a change of phase. Axis 3 is c, from a cation to the anion that it bonds along c, and the tensors are averaged about it. d33f = e33/C33 and e31f = e31 − e33·C13/C33 are a clamped film's, kt² = e33²/(e33² + ε₀·ε33·C33), and the sound speed is the longitudinal one at open circuit. The effective polar frequency is that at which one vibration with all the Born charges' strength would give the ions' part of the permittivity. The shifts are means along axis 3, for a field or a strain along it, and linearity is tested only there. Coordinations are Hoppe's effective ones.", "known_errors": ["Mean errors of r²SCAN+rVV10 against measurements at room temperature, with marks that were set beforehand: undoped wurtzites' stiffness, 5% on 15 values (mark 10%); undoped wurtzites' piezoelectric constants, 17% on 6 values (mark 20%); undoped wurtzites' static permittivity, 8% on 5 values (mark 15%); AlScN's stiffness, 5% on 14 values (mark 10%) and 8% on 6 changes with doping (mark 50%); AlScN's piezoelectric constants e, 10% on 11 values (mark 20%) and 22% on 2 changes with doping (mark 50%); AlScN's piezoelectric constants d, 13% on 7 values (mark 30%); d33 in wurtzite alloys other than AlScN, 57% on 4 values (mark 30%), which misses; their gain in d33, 37% on 6 changes with doping (mark 50%); AlN alloys' coupling, 36% on 7 values (mark 30%) and 65% on 2 changes with doping (mark 50%), which misses; AlN alloys' sound speed, 6% on 5 values (mark 7%) and 20% on 3 changes with doping (mark 50%); AlN alloys' static permittivity, 19% on 8 values (mark 20%); wurtzites' optical permittivity, 12% on 11 values (mark 10%) and 37% on 5 changes with doping (mark 50%), which misses.", "For AlN and its alloys alone, the sizes were off by these amounts: static permittivity −35 to +15% (9 values); constants e −13 to +24% (14 values); constants d −22 to +28% (9 values); coupling −4 to +94% (7 values); stiffness −16 to +14% (19 values); optical permittivity −6 to −3% (3 values).", "Most alloys' measured values are films' or resonators', and laboratories differ by up to about half, so that error may not all be the method's. Strained films, GaN's piezoelectric constants and hosts other than AlN, GaN and ZnO weren't checked against measurements.", "Against denser k-meshes, in three alloys, the semilocal permittivities, stiffnesses and e33 moved by 0.2% at most, and the shears' e by under 2%.", "In 8 polar cells VASP, along our DFT code's patterns of shifts, differed on average by 12.6% in the ions' part of ε33, 1.2% in e33 and 0.3% in C33.", "In 12 nitride alloys, the standard deviation between two or three quasi-random arrangements was 0 to 8% in e33, 1 to 12% in d33f and 0 to 5% in ε33."], "phases": {"wurtzite": {"static_permittivity_33": {"r²SCAN+rVV10": 9.79, "r²SCAN": 9.84, "PBEsol": 10.33, "LDA": 10.03, "HSE06": 9.65}, "static_permittivity_11": {"r²SCAN+rVV10": 9.24, "r²SCAN": 9.43, "PBEsol": 9.31, "LDA": 8.98, "HSE06": 8.82}, "optical_permittivity_33": {"r²SCAN+rVV10": 4.5, "r²SCAN": 4.48, "PBEsol": 4.89, "LDA": 4.78, "HSE06": 4.42}, "optical_permittivity_11": {"r²SCAN+rVV10": 4.34, "r²SCAN": 4.33, "PBEsol": 4.7, "LDA": 4.6, "HSE06": 4.27}, "e33_C_per_m2": {"r²SCAN+rVV10": 1.43, "r²SCAN": 1.38, "PBEsol": 1.56, "LDA": 1.62, "HSE06": 1.49}, "e31_C_per_m2": {"r²SCAN+rVV10": -0.45, "r²SCAN": -0.41, "PBEsol": -0.55, "LDA": -0.58, "HSE06": -0.5}, "e15_C_per_m2": {"r²SCAN+rVV10": -0.06, "r²SCAN": -0.01, "PBEsol": -0.18, "LDA": -0.22, "HSE06": -0.13}, "d33_pm_per_V": {"r²SCAN+rVV10": 4.5, "r²SCAN": 4.3, "PBEsol": 5.4, "LDA": 5.4, "HSE06": 4.7}, "d31_pm_per_V": {"r²SCAN+rVV10": -1.7, "r²SCAN": -1.6, "PBEsol": -2.2, "LDA": -2.2, "HSE06": -1.9}, "d15_pm_per_V": {"r²SCAN+rVV10": -0.4, "r²SCAN": 0.0, "PBEsol": -1.5, "LDA": -1.7, "HSE06": -1.0}, "d33f_pm_per_V": {"r²SCAN+rVV10": 3.49, "r²SCAN": 3.39, "PBEsol": 4.08, "LDA": 4.06, "HSE06": 3.64}, "e31f_C_per_m2": {"r²SCAN+rVV10": -0.87, "r²SCAN": -0.81, "PBEsol": -1.03, "LDA": -1.09, "HSE06": -0.94}, "thickness_coupling_kt2_percent": {"r²SCAN+rVV10": 5.4, "r²SCAN": 5.1, "PBEsol": 6.5, "LDA": 6.9, "HSE06": 5.9}, "C33_GPa": {"r²SCAN+rVV10": 409, "r²SCAN": 407, "PBEsol": 381, "LDA": 399, "HSE06": 408}, "C11_GPa": {"r²SCAN+rVV10": 427, "r²SCAN": 423, "PBEsol": 403, "LDA": 424, "HSE06": 431}, "C12_GPa": {"r²SCAN+rVV10": 147, "r²SCAN": 144, "PBEsol": 144, "LDA": 152, "HSE06": 149}, "C13_GPa": {"r²SCAN+rVV10": 119, "r²SCAN": 117, "PBEsol": 118, "LDA": 124, "HSE06": 122}, "C44_GPa": {"r²SCAN+rVV10": 132, "r²SCAN": 131, "PBEsol": 122, "LDA": 127, "HSE06": 133}, "sound_speed_along_c_km_per_s": {"r²SCAN+rVV10": 11.4, "r²SCAN": 11.38, "PBEsol": 11.1, "LDA": 11.25, "HSE06": 11.41}, "gap_eV": {"r²SCAN+rVV10": 5.06, "r²SCAN": 5.07, "PBEsol": 4.3, "LDA": 4.58, "HSE06": 5.83}, "lattice_constants_A": {"r²SCAN+rVV10": [3.022, 4.833], "r²SCAN": [3.025, 4.839], "PBEsol": [3.028, 4.84], "LDA": [3.005, 4.803], "HSE06": [3.02, 4.826]}, "what_explains_them_in_r²SCAN+rVV10": {"c_over_a": 1.6, "mean_u": 0.3812, "least_and_most_buckling_of_a_column_A": [0.46, 0.77], "volume_per_cation_site_A3": 19.11, "density_g_per_cm3": 3.327, "by_element": {"Al": {"coordination": 4.0, "bond_A": 1.876, "bader_charge_e": 2.5, "born_charge_11_33_e": [2.54, 2.72], "shift_against_N_pm_per_MV_per_cm": 0.21, "shift_against_N_pm_per_percent_of_strain": 1.01}, "B": {"coordination": 3.8, "bond_A": 1.651, "bader_charge_e": 2.18, "born_charge_11_33_e": [2.32, 2.29], "shift_against_N_pm_per_MV_per_cm": 0.19, "shift_against_N_pm_per_percent_of_strain": -0.14}, "N": {"coordination": 3.7, "bond_A": 1.815, "bader_charge_e": -2.45, "born_charge_11_33_e": [-2.5, -2.65]}}, "largest_shear_stress_that_the_held_shape_leaves_GPa": 0.2, "effective_polar_frequency_11_33_per_cm": [621, 629], "ions'_part_of_the_permittivity_33": {"linear": 5.3, "between fields of ±1 MV/cm": 5.29}, "with_the_ions_clamped": {"e33_C_per_m2": -0.46, "C33_GPa": 519}, "ions'_part_of_e33_C_per_m2": {"linear": 1.89, "between strains of ±0.5%": 1.89}}}}, "changes": {"from": "AlN with B on 16.7% of the cation sites, stress-free", "the wurtzite phase's static permittivity along c": {"r²SCAN+rVV10": -0.26, "r²SCAN": -0.28, "PBEsol": -0.17, "LDA": -0.14, "HSE06": -0.19, "methods_agree_on_the_sign": "yes"}, "the wurtzite phase's e33, in C/m²": {"r²SCAN+rVV10": 0.25, "r²SCAN": 0.27, "PBEsol": 0.19, "LDA": 0.17, "HSE06": 0.2, "methods_agree_on_the_sign": "yes"}, "the wurtzite phase's d33 with its plane clamped, in pm/V": {"r²SCAN+rVV10": 0.57, "r²SCAN": 0.63, "PBEsol": 0.47, "LDA": 0.42, "HSE06": 0.47, "methods_agree_on_the_sign": "yes"}, "the wurtzite phase's thickness coupling kt², in %": {"r²SCAN+rVV10": 1.7, "r²SCAN": 1.8, "PBEsol": 1.4, "LDA": 1.4, "HSE06": 1.4, "methods_agree_on_the_sign": "yes"}, "the wurtzite phase's C33, in GPa": {"r²SCAN+rVV10": 5, "r²SCAN": 6, "PBEsol": 1, "LDA": 0, "HSE06": 1, "methods_agree_on_the_sign": "too close to tell"}}, "r²SCAN+rVV10_structure_of_the_wurtzite_phase": {"cell_A": [[9.065, 0.0, 0.0], [0.0, 10.468, 0.0], [0.0, 0.0, 9.667]], "fractional_positions": {"Al": "0.0032 0.9989 0.0054; 0.1718 0.2509 0.9991; 0.0021 0.1674 0.2491; 0.1653 0.4218 0.2510; 0.0060 0.0002 0.4939; 0.1721 0.2457 0.5008; 0.9974 0.1672 0.7501; 0.1671 0.4192 0.7502; 0.9931 0.4980 0.0052; 0.1754 0.7533 0.0102; 0.9996 0.6680 0.2500; 0.9984 0.5002 0.4953; 0.1776 0.7544 0.4859; 0.0004 0.6675 0.7506; 0.1670 0.9147 0.7427; 0.3366 0.9905 0.0023; 0.5034 0.2387 0.0048; 0.3357 0.1551 0.2551; 0.5039 0.4140 0.2500; 0.5015 0.2414 0.4953; 0.3345 0.1599 0.7435; 0.4991 0.4146 0.7511; 0.3389 0.5112 0.0045; 0.4952 0.9118 0.2463; 0.3380 0.5073 0.4948; 0.3370 0.6717 0.7465; 0.4995 0.9124 0.7457; 0.8256 0.2458 0.0100; 0.6594 0.9958 0.4927; 0.8289 0.2500 0.4858; 0.6667 0.1612 0.7525; 0.8302 0.4150 0.7482; 0.6654 0.5008 0.0054; 0.8216 0.7554 0.0010; 0.6595 0.6668 0.2499; 0.8362 0.9216 0.2461; 0.6606 0.5055 0.4952; 0.8275 0.7534 0.5017; 0.6572 0.6694 0.7484; 0.8285 0.9208 0.7551", "B": "0.1802 0.9188 0.2598; 0.3349 0.9919 0.4973; 0.4988 0.7503 0.0050; 0.3421 0.6755 0.2522; 0.4950 0.7546 0.4949; 0.6706 0.0023 0.0094; 0.6649 0.1697 0.2517; 0.8266 0.4193 0.2583", "N": "0.0243 0.9893 0.2007; 0.1755 0.2524 0.1930; 0.0022 0.1689 0.4399; 0.1706 0.4169 0.4428; 0.9985 0.9994 0.6892; 0.1676 0.2500 0.6941; 0.9985 0.1686 0.9471; 0.1694 0.4233 0.9457; 0.9788 0.4893 0.2001; 0.1857 0.7554 0.2083; 0.9995 0.6704 0.4417; 0.1865 0.9260 0.4288; 0.9970 0.4994 0.6893; 0.1672 0.7481 0.6821; 0.9995 0.6700 0.9485; 0.1666 0.9150 0.9350; 0.3172 0.9871 0.1948; 0.5139 0.2375 0.1994; 0.3366 0.1418 0.4485; 0.4979 0.4114 0.4409; 0.3326 0.9944 0.6676; 0.5023 0.2472 0.6897; 0.3357 0.1582 0.9391; 0.4993 0.4109 0.9484; 0.3340 0.5232 0.1998; 0.4864 0.7419 0.1768; 0.3554 0.6776 0.4238; 0.4843 0.9067 0.4443; 0.3347 0.5032 0.6903; 0.4966 0.7505 0.6636; 0.3539 0.6821 0.9421; 0.5140 0.9049 0.9518; 0.6666 0.0156 0.1805; 0.8164 0.2537 0.2047; 0.6649 0.1606 0.4161; 0.8283 0.4210 0.4226; 0.6635 0.9989 0.6846; 0.8290 0.2487 0.6833; 0.6663 0.1435 0.9466; 0.8277 0.4130 0.9400; 0.6833 0.4920 0.2007; 0.8287 0.7518 0.1925; 0.6452 0.6812 0.4438; 0.8336 0.9188 0.4380; 0.6648 0.5013 0.6891; 0.8298 0.7517 0.6976; 0.6439 0.6741 0.9480; 0.8162 0.9293 0.9538"}}, "run_times": ["one phase's search with PET-MAD, and its r²SCAN+rVV10 relaxations in our DFT code, 2 runs (96 atoms): 115 to 200 s each on 8 vCPUs (AMD EPYC).", "r²SCAN+rVV10 relaxations and responses to fields and strains, for 1 phase, in our DFT code (96 atoms): 1,608 s on 16 vCPUs (Intel Xeon).", "the phases relaxed again in r²SCAN, in our DFT code, with steps from PET-MAD (96 atoms): 54 s on 8 vCPUs (AMD EPYC).", "r²SCAN relaxations and responses to fields and strains, for 1 phase, in our DFT code (96 atoms): 317 s on 16 vCPUs (AMD EPYC).", "the phases relaxed again in PBEsol, in our DFT code, with steps from PET-MAD (96 atoms): 40 s on 8 vCPUs (AMD EPYC).", "PBEsol relaxations and responses to fields and strains, for 1 phase, in our DFT code (96 atoms): 361 s on 16 vCPUs (AMD EPYC).", "the phases relaxed again in LDA, in our DFT code, with steps from PET-MAD (96 atoms): 38 s on 8 vCPUs (AMD EPYC).", "LDA relaxations and responses to fields and strains, for 1 phase, in our DFT code (96 atoms): 314 s on 16 vCPUs (AMD EPYC).", "HSE06 relaxations and responses to fields and strains, for 1 phase, in our DFT code (96 atoms): 106 s on one H200."]}